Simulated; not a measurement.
{"formula": "CuHg(SeO3)2", "space_group": "P2_1/c", "property": "electric field gradients and quadrupole couplings", "method": {"name": "r²SCAN+U (U = 3 eV on Cu)", "program": "dft", "known_error": "These runs use the DFT code's usual PAW data, as the ground state did."}, "notes": ["The gradients are for atoms at rest. Vzz is the tensor's principal value of largest size. A coupling is the size of eQVzz/h, for the isotope's tabulated quadrupole moment Q (Stone, IAEA, INDC(NDS)-0833, 2021). A site's number counts its element's sites in the structure's order.", "Spin–orbit coupling is left out, which can move the gradients at and beside Hg. In our tests it moved some heavy elements' by next to nothing, and Bi's in Bi₂Se₃ by over half.", "We haven't compared a gradient at Hg with measurement, so the known error doesn't cover it.", "The gradients are those of the magnetic state, whose order, uneven filling of the orbitals or slight distortion can give a site a gradient or an asymmetry that the structure's symmetry forbids. Where it makes a site's atoms differ, the largest is given. An NQR line leaves out the hyperfine field of that order, which would split it.", "The remaining notes are on the crystal's structure and ground state.", "In our tests on ten oxides and oxychlorides of divalent Cu, the gap in r²SCAN with a U missed measured ones by 0.4 eV on average, and was from 1.0 too narrow to 0.4 too wide.", "r²SCAN+U can choose the wrong magnetic order, or give one to a crystal that really has none."], "caution": "The crystal's structure or ground state is in some doubt; see the notes after the results.", "values": {"sites": {"Cu": {"Vzz_1e21_V_per_m2": -14.5, "asymmetry": 0.27, "isotope": "63Cu", "quadrupole_coupling_size_MHz": 77.0, "highest_NQR_line_MHz": 39.0}, "Hg": {"Vzz_1e21_V_per_m2": -25.2, "asymmetry": 0.42, "Vzz_axis": "towards a neighbouring O", "isotope": "201Hg", "quadrupole_coupling_size_MHz": 236, "highest_NQR_line_MHz": 121}, "Se1": {"Vzz_1e21_V_per_m2": -36.2, "asymmetry": 0.04}, "Se2": {"Vzz_1e21_V_per_m2": -35.1, "asymmetry": 0.05}, "O1": {"Vzz_1e21_V_per_m2": 14.0, "asymmetry": 0.45, "isotope": "17O", "quadrupole_coupling_size_MHz": 8.64, "highest_NQR_line_MHz": 2.5}, "O2": {"Vzz_1e21_V_per_m2": 12.7, "asymmetry": 0.71, "isotope": "17O", "quadrupole_coupling_size_MHz": 7.84, "highest_NQR_line_MHz": 2.17}, "O3": {"Vzz_1e21_V_per_m2": 13.7, "asymmetry": 0.26, "isotope": "17O", "quadrupole_coupling_size_MHz": 8.46, "highest_NQR_line_MHz": 2.5}, "O4": {"Vzz_1e21_V_per_m2": 12.9, "asymmetry": 0.75, "isotope": "17O", "quadrupole_coupling_size_MHz": 7.98, "highest_NQR_line_MHz": 2.2}, "O5": {"Vzz_1e21_V_per_m2": 12.8, "asymmetry": 0.45, "isotope": "17O", "quadrupole_coupling_size_MHz": 7.94, "highest_NQR_line_MHz": 2.3}, "O6": {"Vzz_1e21_V_per_m2": 13.7, "asymmetry": 0.56, "isotope": "17O", "quadrupole_coupling_size_MHz": 8.48, "highest_NQR_line_MHz": 2.41}}}, "structure": {"cell": {"a": 7.588, "b": 10.456, "c": 7.494, "beta": 94.76}, "sites": [["Cu", "4e", 0.1825, 0.0825, 0.4784], ["Hg", "4e", 0.24, 0.0574, 0.0105], ["Se", "4e", 0.0674, 0.7187, 0.7458], ["Se", "4e", 0.4498, 0.6053, 0.1883], ["O", "4e", 0.0386, 0.6201, 0.9218], ["O", "4e", 0.0463, 0.6134, 0.5692], ["O", "4e", 0.1352, 0.2093, 0.284], ["O", "4e", 0.2906, 0.0107, 0.7042], ["O", "4e", 0.3672, 0.0131, 0.3415], ["O", "4e", 0.493, 0.6369, 0.4105]], "relaxed_in": "r²SCAN+U (U = 3 eV on Cu)", "starting_structure": "a measured one from the Crystallography Open Database"}, "ground_state": {"method": "r²SCAN+U", "program": "dft", "energy_above_hull_meV_per_atom": 0, "magnetic_order": "antiferromagnetic"}, "notes_on_the_results": {"notes": ["The remaining notes are on the crystal's structure and ground state.", "The electrons with a U may settle in several states, and this is the lowest that a search found in this cell."]}, "run_times": {"this_property": ["r²SCAN+U single point with electric field gradients (80 atoms, 36 k-points, spin-polarised): 3.8 min on 16 vCPUs (Intel Xeon)."]}}